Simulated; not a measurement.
{"formula": "C4H5N3S", "space_group": "P-1", "property": "refractive index and optical absorption", "method": {"name": "r²SCAN+rVV10 by independent particles, moved to HSE06's gap, without excitons, local fields, phonons or spin–orbit coupling", "program": "dft", "known_error": "In our tests on three crystals of molecules or rare-gas atoms the refractive index was 6 to 9% too high, partly because their relaxed cells are denser than the measured ones."}, "notes": ["Local fields, which are strong in a molecule or a molecular ion, would lower the index most along its bonds, and can halve the birefringence.", "The onsets rest on HSE06's gap, which is too narrow in such crystals, and leave out excitons, which lower a real edge and so take back much of that error, or reverse it. In our two tests, that gap lay 0.3 and 0.4 eV above the measured edge of absorption.", "Coordinates of k are in the reciprocal axes of the conventional cell.", "The remaining notes are on the crystal's structure and ground state.", "In a crystal of molecules, the gap in r²SCAN+rVV10 was typically 35 to 45% narrower than by G₀W₀ in our tests."], "caution": "The crystal's structure or ground state is in some doubt; see the notes after the results.", "structure": {"cell": {"a": 6.462, "b": 6.442, "c": 6.654, "alpha": 80.82, "beta": 80.93, "gamma": 83.18}, "sites": [["C", "2i", 0.0588, 0.1603, 0.1916], ["C", "2i", 0.1883, 0.3194, 0.2481], ["C", "2i", 0.3588, 0.2948, 0.7286], ["C", "2i", 0.4312, 0.015, 0.2544], ["H", "2i", 0.055, 0.1788, 0.0266], ["H", "2i", 0.1002, 0.8329, 0.7267], ["H", "2i", 0.1354, 0.352, 0.4056], ["H", "2i", 0.1777, 0.4672, 0.1431], ["H", "2i", 0.4746, 0.6885, 0.7607], ["N", "2i", 0.3146, 0.4766, 0.7271], ["N", "2i", 0.3828, 0.0914, 0.7319], ["N", "2i", 0.4049, 0.2241, 0.2296], ["S", "2i", 0.1949, 0.9023, 0.2682]], "relaxed_in": "r²SCAN+rVV10", "starting_structure": "a measured one from the Crystallography Open Database"}, "values": {"refractive_index_at_long_wavelengths": 1.8, "electronic_permittivity": 3.24, "refractive_index_at_589_nm": 1.84, "refractive_index_at_589_nm_by_polarisation": {"nearly perpendicular to the ab plane": 1.57, "at 18° from a": 1.79, "at 26° from b": 2.12}, "birefringence_at_long_wavelengths": 0.49, "birefringence_at_589_nm": 0.542, "abbe_number": 27, "onset_of_direct_absorption_at_1_per_μm_eV": 5.0, "onset_above_band_gap_eV": 0.11, "onset_of_direct_absorption_at_10_per_μm_eV": 5.18, "direct_absorption_at_589_nm_per_μm": 0, "efficiency_of_an_ideal_solar_cell_0.5_μm_thick_by_direct_absorption_percent": 0.0}, "ground_state": {"method": "r²SCAN+rVV10", "program": "dft", "energy_above_hull_meV_per_atom": 209, "magnetic_order": "none"}, "notes_on_the_results": {"notes": ["Every transition is moved up by 0.92 eV, which makes the least direct gap 4.93 eV, as in HSE06. The band gap in HSE06 is 4.89 eV, and without phonons nothing is absorbed between the two.", "The transition across r²SCAN+rVV10's least direct gap, at the zone-boundary point k = (0.5, 0.5, 0), is forbidden or nearly so: its Kane energy 2|p|²/m is under 0.01 eV. The first transition at that point whose mean Kane energy is 1 eV or more lies 0.27 eV higher.", "Some polarisation reaches 1 per μm at 4.97 eV, and at 5.19 eV all of them do, a spread of 0.22 eV. The first polarisation lies at 43° from b and the last at 25° from c, 90° apart.", "Up to 12 eV, the mean ε₂, smoothed by 0.1 eV, has peaks of 6.9 at 5.5 eV, 1.7 at 6.9 eV, 5.0 at 8.4 eV and 3.8 at 11.6 eV.", "The remaining notes are on the crystal's structure and ground state.", "Learned potentials relaxed some other structures of this formula and put them higher, and DFT didn't calculate them, so one may still be lower."]}, "run_times": {"this_property": ["HSE06 single point with band energies (26 atoms, 3×3×3 k-mesh, bands at 8 k-points): 15 s on 16 vCPUs (AMD EPYC).", "r²SCAN+rVV10 single point with independent-particle optics (26 atoms, 80 k-points, 107 bands, k·p interpolation between the k-points): 23 s on 16 vCPUs (AMD EPYC).", "r²SCAN+rVV10 single point with independent-particle optics (26 atoms, 80 k-points, 1 k-point for the optics, 41 empty bands): 13 s on 16 vCPUs (AMD EPYC).", "Together these used 14 vCPU-minutes."]}}